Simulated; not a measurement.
{"material": "amorphous SiO₂/largely crystalline HfO₂ with an oxide layer of 75% Nd and 25% Dy", "family": "dipole layers between amorphous silica and largely crystalline hafnia", "design": {"dopant": "Dy", "codopant": "Nd", "share": 75}, "added_cations_1e14_per_cm2": {"Dy": 1.81, "Nd": 5.44}, "method": "Learned potentials made this structure. NEP89 quenched the two films, and PET-MAD relaxed them, and then, with every mass set to 25 u, melted the middle of the stack at 5000 K, held it at 3200 K for 4.5 ps, cooled it to 1400 K in 9 ps and then to 100 K, and relaxed it. r²SCAN in our DFT code at 500 eV (PAW, Γ point, dipole correction) then relaxed it for up to 12 steps, towards 0.12 eV/Å. Atoms tagged 0 stayed where the potentials put them, and those tagged 2 moved as one body. The undoped stacks' and crystalline oxides' values were calculated beforehand in our DFT code, with the same PAW files. A threshold shift is the vacuum step of a blank, which is the same stack with a layer of HfO₂, less this stack's. The learned potential is poor for open 4f shells, so it melted Y in place of Dy, and only the DFT relaxation tells the two apart. There Dy is trivalent, with its 4f electrons held in the core, so their levels are left out of the gap. The learned potential is poor for open 4f shells, so it melted La in place of Nd, and only the DFT relaxation tells the two apart. There Nd is trivalent, with its 4f electrons held in the core, so their levels are left out of the gap.", "check_against_measurements": "This method missed its check: for six elements, differences between mean shifts were 0.32 V off, where 0.25 was allowed and predicting no change gives 0.44. That supports a large change's direction, and not its size. The other quantities are unchecked. Measured with Dy alone, in other stacks: about −0.25 V from a 1 nm cap, of which an unknown share reached the interface (Van Elshocht et al., Journal of Vacuum Science and Technology B 27, 209, 2009). No measured shift was compared for Nd.", "limits": "There is no silicon channel, gate metal or fixed charge, and the layer was put at the interface by hand. The potentials have no explicit long-range electrostatics. PET-MAD's energies favour large dipoles more than r²SCAN's do, so it probably exaggerates differences between layers. The slab's free faces can set its gap. The melt's height is fixed by an assumed volume for each oxide, which the added thickness mostly repeats.", "note": "This is one small glass. Its step scatters from glass to glass by 0.6 to 1.2 V, depending on the layer, so only the mean of many is a prediction. A state's shares are as our DFT code divides it among the atoms, and another division would give other shares.", "caution": "Some of these results are doubtful; see the notes after them.", "zero_of_the_shifts": "The blank only adds HfO₂ to HfO₂, which should shift nothing, yet its vacuum step lies 0.26 ± 0.05 V from that of the stack with no layer, for an unknown cause. So the zero of these shifts is unsure by about that much, and those from the blank were mostly more negative than the measured ones.", "threshold_shift_of_all_cells_V": {"mean": -0.584, "standard_error": 0.072, "cells": 128, "mean_from_the_stack_with_no_layer": -0.319}, "r2SCAN": {"vacuum_step_hafnia_less_silica_eV": -1.066, "slab_gap_eV": 3.872, "highest_filled_state_shares": {"O": 0.95, "Si": 0.01, "Hf": 0.02, "Nd": 0.01, "Dy": 0.01}, "lowest_empty_state_shares": {"O": 0.39, "Si": 0.0, "Hf": 0.61, "Nd": 0.0, "Dy": 0.0}, "threshold_shift_V": -0.303, "largest_force_left_eV_per_angstrom": 0.099, "dopants": {"Dy": {"effective_coordination_number": 6.02, "oxygen_bond_angstrom": 2.289, "share_of_its_oxygens_on_Si": 0.15, "share_of_its_oxygens_on_Hf": 0.92}, "Nd": {"effective_coordination_number": 5.42, "oxygen_bond_angstrom": 2.389, "share_of_its_oxygens_on_Si": 0.48, "share_of_its_oxygens_on_Hf": 0.52}}, "Si_O_Si_bridges": 42, "oxygens_on_one_Si": 12, "O_O_bonds": 0}, "structure_from_the_learned_potentials": {"cell_angstrom": [10.5, 10.5, 29.0], "elements": "O O Si O O O O Si Si O O Si O O O Si O O Si Si Si O O Si O O O Si O O Si Si O O O O O Si Si O O O Si Si O O Si O O Si O O O O O O O O O Si O Si Si O O O O Si Si O O Si Hf O O O Hf Hf O O O Hf O Hf O Hf Hf O O Hf Hf O O O O Hf O O O O Hf Hf O Hf Hf O O O O O O O O O Hf Hf Hf Hf O O O O O Hf O O Hf O O O O Hf O O O Hf Hf O O O Hf O O O O O Nd O O O O Dy Nd Nd Nd O Nd Dy O Nd O O O O", "tags": "10001011101011000110110111110011001110110101000100010101111001010000100011221212111121222222212221121212211211221112122212211111111212221122122111111111111111111111", "positions_angstrom": [[10.133, 3.195, 9.589], [0.514, 7.755, 7.856], [7.578, 5.099, 5.894], [5.448, 2.96, 7.248], [9.762, 1.146, 11.161], [6.96, 9.418, 5.677], [2.988, 1.158, 15.159], [5.064, 2.951, 10.89], [2.8, 0.2, 9.597], [1.35, 4.02, 5.31], [0.073, 1.978, 19.943], [0.034, 3.964, 6.294], [1.45, 1.294, 9.628], [4.436, 8.487, 12.399], [3.249, 5.728, 5.54], [6.077, 6.374, 8.148], [7.47, 6.648, 5.32], [10.072, 5.867, 9.756], [10.291, 1.539, 9.721], [3.808, 7.034, 6.304], [6.679, 5.398, 10.981], [4.484, 10.072, 9.692], [5.039, 7.69, 5.475], [10.057, 0.076, 16.438], [0.897, 10.03, 15.683], [9.337, 1.282, 15.688], [5.997, 1.796, 10.142], [9.637, 4.461, 10.511], [6.71, 7.757, 7.581], [0.316, 5.029, 7.486], [5.426, 0.694, 9.104], [2.883, 9.014, 12.199], [4.504, 6.445, 7.678], [2.979, 3.756, 7.381], [8.99, 9.335, 16.536], [2.456, 9.484, 13.693], [3.961, 2.328, 11.814], [4.164, 3.02, 8.205], [9.469, 7.759, 16.627], [6.797, 1.876, 13.86], [4.05, 3.232, 5.057], [2.017, 6.288, 9.328], [5.555, 2.891, 5.642], [1.804, 0.261, 14.51], [9.461, 0.794, 8.488], [3.743, 1.508, 8.614], [9.966, 0.881, 6.958], [2.576, 10.249, 11.183], [0.534, 10.145, 6.646], [2.902, 4.169, 5.79], [2.411, 9.718, 8.385], [6.122, 6.167, 9.7], [6.595, 4.036, 5.13], [8.04, 4.712, 10.554], [0.008, 2.388, 6.682], [6.494, 6.525, 12.147], [9.5, 7.151, 15.182], [1.993, 7.752, 11.658], [1.696, 5.134, 11.743], [0.559, 6.25, 8.496], [9.084, 4.483, 5.728], [4.886, 6.906, 12.467], [1.488, 8.949, 7.3], [4.444, 3.772, 9.594], [8.576, 0.774, 6.148], [6.12, 1.372, 5.467], [6.996, 5.216, 7.429], [7.029, 0.372, 6.403], [2.402, 6.305, 10.935], [2.605, 8.134, 6.414], [6.599, 0.377, 8.027], [6.583, 7.89, 5.956], [2.751, 3.376, 15.808], [0.102, 9.11, 19.921], [6.384, 5.65, 23.935], [1.465, 0.402, 22.129], [6.855, 2.253, 18.6], [2.576, 9.149, 22.411], [8.422, 7.268, 17.874], [9.241, 3.9, 21.93], [2.76, 0.288, 18.328], [4.06, 3.704, 19.734], [6.528, 5.698, 16.298], [9.827, 3.99, 19.939], [3.941, 2.152, 23.899], [1.6, 9.165, 18.586], [10.489, 0.398, 23.516], [3.995, 0.403, 21.935], [9.19, 2.152, 23.89], [2.578, 2.152, 22.42], [7.826, 5.649, 22.407], [9.188, 5.654, 23.886], [6.385, 9.145, 23.935], [2.81, 2.09, 20.307], [1.132, 2.15, 23.943], [5.24, 0.396, 23.52], [3.992, 3.899, 21.936], [8.071, 0.596, 18.323], [1.097, 3.936, 19.004], [6.711, 3.897, 22.128], [4.156, 7.522, 19.798], [5.239, 7.397, 23.513], [8.66, 3.994, 18.294], [5.239, 3.898, 23.521], [7.827, 2.149, 22.412], [8.029, 5.78, 20.206], [3.306, 5.622, 20.074], [1.462, 3.9, 22.129], [3.306, 3.066, 17.945], [2.776, 9.09, 20.288], [9.239, 7.398, 21.924], [6.712, 0.398, 22.125], [0.128, 5.959, 19.848], [5.679, 9.099, 16.235], [9.403, 3.297, 16.414], [10.487, 3.9, 23.518], [4.262, 0.464, 19.75], [2.576, 5.651, 22.413], [1.131, 5.652, 23.937], [9.243, 0.403, 21.928], [7.22, 2.781, 16.651], [3.99, 7.397, 21.929], [6.384, 2.146, 23.939], [1.56, 2.017, 18.518], [2.891, 5.336, 16.323], [8.101, 2.201, 20.301], [9.329, 0.377, 19.825], [5.351, 2.119, 20.114], [2.94, 7.665, 18.145], [0.164, 0.268, 17.984], [0.36, 7.768, 17.533], [10.487, 7.399, 23.51], [8.065, 9.123, 20.229], [1.458, 7.4, 22.118], [3.942, 9.148, 23.885], [7.826, 9.148, 22.405], [7.076, 5.564, 18.182], [5.83, 4.182, 18.84], [6.71, 7.399, 22.118], [1.133, 9.146, 23.935], [9.338, 7.433, 19.861], [9.191, 9.15, 23.88], [3.94, 5.652, 23.89], [10.492, 4.996, 16.429], [0.838, 1.108, 13.544], [5.679, 7.009, 18.545], [5.439, 0.951, 15.493], [1.697, 3.77, 14.172], [4.64, 3.198, 15.289], [4.013, 6.224, 11.259], [5.522, 0.768, 18.018], [6.746, 9.281, 18.118], [1.754, 2.759, 12.069], [8.958, 1.784, 13.229], [4.588, 7.076, 16.112], [5.931, 4.089, 11.664], [0.167, 5.479, 14.02], [1.469, 5.762, 17.908], [0.917, 2.531, 16.686], [6.423, 4.2, 14.458], [5.288, 9.248, 19.803], [9.933, 4.034, 12.056], [8.917, 3.845, 14.571], [4.702, 6.275, 13.927]]}, "structure_after_r2SCAN": {"cell_angstrom": [10.5, 10.5, 29.0], "elements": "O O Si O O O O Si Si O O Si O O O Si O O Si Si Si O O Si O O O Si O O Si Si O O O O O Si Si O O O Si Si O O Si O O Si O O O O O O O O O Si O Si Si O O O O Si Si O O Si Hf O O O Hf Hf O O O Hf O Hf O Hf Hf O O Hf Hf O O O O Hf O O O O Hf Hf O Hf Hf O O O O O O O O O Hf Hf Hf Hf O O O O O Hf O O Hf O O O O Hf O O O Hf Hf O O O Hf O O O O O Nd O O O O Dy Nd Nd Nd O Nd Dy O Nd O O O O", "tags": "10001011101011000110110111110011001110110101000100010101111001010000100011221212111121222222212221121212211211221112122212211111111212221122122111111111111111111111", "positions_angstrom": [[10.126, 3.204, 9.542], [0.514, 7.755, 7.856], [7.578, 5.099, 5.894], [5.448, 2.96, 7.248], [9.704, 1.189, 11.129], [6.96, 9.418, 5.677], [2.844, 1.157, 15.036], [5.002, 2.942, 10.893], [2.795, 0.198, 9.601], [1.35, 4.02, 5.31], [-0.206, 2.055, 19.75], [0.034, 3.964, 6.294], [1.442, 1.307, 9.641], [4.363, 8.446, 12.386], [3.249, 5.728, 5.54], [6.077, 6.374, 8.148], [7.47, 6.648, 5.32], [10.035, 5.87, 9.73], [10.28, 1.548, 9.709], [3.808, 7.034, 6.304], [6.634, 5.381, 10.968], [4.478, 10.071, 9.694], [5.039, 7.69, 5.475], [9.846, 0.117, 16.248], [0.728, 10.055, 15.575], [9.154, 1.336, 15.49], [5.963, 1.794, 10.16], [9.587, 4.454, 10.457], [6.71, 7.757, 7.581], [0.316, 5.029, 7.486], [5.418, 0.692, 9.108], [2.81, 8.973, 12.17], [4.504, 6.445, 7.678], [2.979, 3.756, 7.381], [8.777, 9.38, 16.306], [2.332, 9.451, 13.645], [3.838, 2.344, 11.753], [4.164, 3.02, 8.205], [9.241, 7.799, 16.416], [6.638, 1.878, 13.68], [4.05, 3.232, 5.057], [2.011, 6.266, 9.299], [5.555, 2.891, 5.642], [1.659, 0.26, 14.4], [9.461, 0.794, 8.488], [3.743, 1.508, 8.614], [9.966, 0.881, 6.958], [2.547, 10.21, 11.159], [0.534, 10.145, 6.646], [2.902, 4.169, 5.79], [2.411, 9.718, 8.385], [6.094, 6.178, 9.699], [6.595, 4.036, 5.13], [7.985, 4.699, 10.494], [0.008, 2.388, 6.682], [6.432, 6.509, 12.131], [9.314, 7.166, 14.982], [1.928, 7.713, 11.624], [1.594, 5.105, 11.665], [0.559, 6.25, 8.496], [9.084, 4.483, 5.728], [4.816, 6.865, 12.434], [1.488, 8.949, 7.3], [4.448, 3.782, 9.582], [8.576, 0.774, 6.148], [6.12, 1.372, 5.467], [6.996, 5.216, 7.429], [7.029, 0.372, 6.403], [2.351, 6.274, 10.911], [2.605, 8.134, 6.414], [6.599, 0.377, 8.027], [6.583, 7.89, 5.956], [2.594, 3.421, 15.682], [-0.154, 9.182, 19.702], [6.107, 5.725, 23.72], [1.188, 0.477, 21.914], [6.588, 2.304, 18.383], [2.299, 9.224, 22.196], [8.177, 7.336, 17.66], [8.965, 3.976, 21.715], [2.491, 0.366, 18.132], [3.819, 3.781, 19.539], [6.333, 5.737, 16.131], [9.575, 4.08, 19.743], [3.664, 2.227, 23.684], [1.355, 9.232, 18.356], [10.212, 0.474, 23.301], [3.718, 0.478, 21.72], [8.913, 2.227, 23.675], [2.302, 2.227, 22.205], [7.549, 5.724, 22.192], [8.912, 5.73, 23.671], [6.108, 9.22, 23.72], [2.554, 2.165, 20.108], [0.856, 2.225, 23.728], [4.963, 0.472, 23.305], [3.715, 3.974, 21.721], [7.809, 0.65, 18.1], [0.842, 4.011, 18.821], [6.434, 3.973, 21.913], [3.897, 7.602, 19.579], [4.962, 7.472, 23.298], [8.428, 4.077, 18.088], [4.963, 3.973, 23.306], [7.55, 2.224, 22.198], [7.774, 5.857, 20.002], [3.044, 5.703, 19.836], [1.185, 3.975, 21.915], [3.052, 3.139, 17.782], [2.502, 9.148, 20.069], [8.962, 7.474, 21.709], [6.435, 0.474, 21.911], [-0.123, 6.037, 19.667], [5.425, 9.153, 16.028], [9.203, 3.35, 16.249], [10.21, 3.975, 23.304], [3.999, 0.541, 19.531], [2.299, 5.727, 22.198], [0.854, 5.728, 23.722], [8.966, 0.479, 21.713], [7.01, 2.836, 16.44], [3.713, 7.472, 21.714], [6.107, 2.221, 23.724], [1.29, 2.088, 18.348], [2.709, 5.396, 16.154], [7.818, 2.264, 20.083], [9.056, 0.444, 19.613], [5.094, 2.181, 19.906], [2.723, 7.752, 17.903], [-0.108, 0.34, 17.802], [0.115, 7.803, 17.345], [10.21, 7.474, 23.296], [7.804, 9.19, 20.016], [1.182, 7.475, 21.904], [3.665, 9.223, 23.67], [7.549, 9.224, 22.19], [6.845, 5.625, 18.012], [5.58, 4.243, 18.634], [6.433, 7.474, 21.903], [0.856, 9.222, 23.72], [9.098, 7.517, 19.647], [8.914, 9.226, 23.666], [3.663, 5.728, 23.676], [10.307, 5.026, 16.25], [0.704, 1.103, 13.428], [5.435, 7.076, 18.339], [5.256, 0.974, 15.296], [1.522, 3.778, 14.061], [4.461, 3.189, 15.171], [3.957, 6.178, 11.226], [5.262, 0.833, 17.79], [6.48, 9.338, 17.906], [1.631, 2.763, 12.027], [8.823, 1.854, 13.138], [4.43, 7.079, 15.989], [5.888, 4.076, 11.669], [-0.024, 5.444, 13.895], [1.269, 5.828, 17.726], [0.698, 2.573, 16.509], [6.246, 4.185, 14.366], [5.021, 9.326, 19.582], [9.85, 3.998, 11.999], [8.715, 3.902, 14.403], [4.598, 6.198, 13.865]]}, "notes_on_the_results": {"known_limit": "Where our DFT code holds a lanthanide's 4f shell in the core, it uses pslibrary's PAW files with an added f projector. That projector was set by agreement with VASP, so a repeat in VASP isn't wholly independent. "}, "run_times": ["melt and quench of 2 cells with the learned potential PET-MAD, 64 runs (164 atoms): 2,217 to 6,336 s each on 4 vCPUs (AMD EPYC, Intel Xeon).", "r²SCAN relaxation in our DFT code, 128 runs (164 atoms): 153 to 1,060 s each on 16 vCPUs (AMD EPYC, Intel Xeon).", "HSE06 single point in our DFT code, 4 runs (164 atoms): 430 to 1,171 s each on 16 vCPUs (AMD EPYC, Intel Xeon)."]}